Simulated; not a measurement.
{"material": "amorphous Ti₆₅Nb₃₅ oxide", "family": "optical oxide films and glasses", "design": {"base": "Nb", "second": "Ti", "second_percent": 65, "third": null, "third_percent": 0, "fourth": null, "fourth_percent": 0}, "nominal_atomic_percent": {"Nb": 11.02, "O": 68.5, "Ti": 20.47}, "method": "One cell of this glass, which learned potentials quenched from the melt and DFT then relaxed. One cell's values scatter about the glass's. Springs kept the hot anions from pairing. So fast a quench leaves more disorder than a real glass has, and the composition may really crystallise or unmix. VASP then calculated the cells in r²SCAN+rVV10 at one k-point, without spin. A cell counts as relaxed if no force is over 0.15 eV/Å. A learned potential proposes how the ions follow a strain or a field, and directions in which it slides are pinned. That can leave one cell's modulus a fifth too high. The moduli are Voigt's averages, an upper bound. Neighbours are counted within 1.32 times the cation's usual distance to its three nearest anions, and their means are over the cations. The mean bond length averages each kind of bond's median. The formation energy is from the elements' crystals and molecules, whose runs had their own cutoff and k-meshes, with no correction. The electrons' responses are plain r²SCAN's. The spectrum is of independent electrons on a finer mesh, with the empty bands raised by HSE06's shift. Tauc's line is fitted where α is 30,000 to 200,000 per cm, and no gap is given where it ends well below the cells' lowest transitions. The index is at 633 nm, from ε∞ in a finite field, with that spectrum's dispersion.", "check_against_measurements": {"summary": "Against measurements on dense films and bulk glasses of oxides and oxynitrides, this method's mean error, and its root-mean-square error in a change, were: density 1% low and 5% (45 cases); Young's modulus 18% low and 21% (29 cases); index 1% high and 3% (34 cases); dielectric constant κ 3% low and 37% (76 cases); Tauc gap 13% low and 23% (31 cases, and 1 with no value). Over amorphous materials of all sorts, they were 1% high and 2% for 50 bond lengths, and 1% high and 13% for 53 coordination numbers. No formation energy or thermal conductivity was compared.", "properties": {"density": {"bar": "met", "least_change_taken_as_resolved": "12%"}, "Young's modulus": {"bar": "missed, with an error in a change of 21% (23% among films), against a bar of 11% and 64% for predicting no change", "least_change_taken_as_resolved": "26%"}, "refractive index": {"bar": "missed, with an error in a change of 4.1% among films, against a bar of 3.5% and 19% for predicting no change", "least_change_taken_as_resolved": "7%"}, "dielectric constant κ": {"bar": "missed, with an error in a change of 37% (45% among films), against a bar of 15% and 90% for predicting no change", "least_change_taken_as_resolved": "57%"}, "Tauc gap": {"bar": "missed, with an error in a change of 23%, against a bar of 9% and 39% for predicting no change", "least_change_taken_as_resolved": "26%"}, "mean bond length": {"bar": "missed, with an error in a change of 2.7% among films, against a bar of 2% and 22% for predicting no change", "least_change_taken_as_resolved": "4%"}, "mean coordination number": {"bar": "missed, with an error in a change of 13% (15% among films), against a bar of 10% and 69% for predicting no change", "least_change_taken_as_resolved": "17%"}}}, "atoms_in_the_cell": {"Nb": 12, "O": 70, "Ti": 20}, "density_g_per_cm3": 4.305, "youngs_modulus_gpa": 100.311, "mean_coordination": 5.844, "mean_bond_length_angstrom": 1.972, "formation_energy_ev_per_atom": -3.101, "static_dielectric_constant": 30.273, "refractive_index": 2.377, "tauc_gap_ev": 4.037, "bulk_modulus_gpa": 78.792, "shear_modulus_gpa": 38.946, "electronic_dielectric_constant": 5.317, "hse06_gap_between_levels_at_gamma_ev": 4.124, "failures": [], "structure_from_the_learned_potential": {"cubic_cell_side_angstrom": 10.721, "positions_angstrom": {"Nb": [[9.404, 8.556, 3.116], [6.762, 3.961, 2.869], [3.982, 7.771, 10.063], [5.472, 1.55, 8.034], [4.707, 1.12, 2.134], [1.325, 5.812, 9.098], [8.456, 3.251, 8.121], [10.067, 10.627, 0.712], [1.742, 6.096, 5.936], [10.72, 10.26, 8.056], [2.882, 0.613, 9.743], [7.052, 1.57, 5.036]], "O": [[9.243, 3.194, 9.92], [4.722, 7.62, 1.424], [7.494, 8.065, 2.728], [10.498, 1.332, 8.123], [7.358, 2.081, 6.984], [5.279, 7.95, 4.356], [4.682, 9.24, 6.359], [10.05, 3.627, 7.259], [8.847, 1.114, 5.1], [1.393, 9.953, 2.584], [6.074, 5.844, 2.695], [10.474, 9.132, 4.536], [1.126, 9.936, 6.483], [6.236, 5.913, 5.473], [6.456, 7.848, 7.179], [10.53, 4.718, 1.674], [5.812, 0.73, 3.718], [8.236, 5.175, 3.727], [4.968, 5.874, 7.487], [4.351, 9.937, 2.816], [2.943, 6.079, 9.939], [1.851, 3.116, 1.588], [1.886, 4.651, 7.284], [3.781, 0.354, 7.877], [2.697, 7.726, 3.104], [4.815, 9.573, 10.208], [0.831, 4.054, 9.611], [3.697, 8.113, 8.275], [1.944, 2.103, 6.411], [2.725, 7.817, 5.971], [4.928, 3.29, 7.435], [1.586, 4.691, 4.016], [8.163, 6.479, 0.59], [3.773, 3.492, 4.96], [9.867, 8.712, 1.184], [5.785, 6.798, 9.989], [10.129, 6.925, 2.961], [0.915, 0.557, 0.029], [6.337, 3.451, 4.917], [9.383, 10.606, 2.6], [8.327, 7.835, 5.07], [6.976, 2.405, 9.393], [6.22, 0.958, 0.966], [3.562, 5.179, 2.349], [3.34, 0.466, 0.96], [8.319, 7.283, 8.738], [3.773, 5.867, 5.196], [3.19, 1.733, 3.449], [4.641, 1.56, 9.726], [0.03, 6.665, 10.107], [0.08, 6.127, 5.249], [8.454, 0.479, 10.57], [1.066, 6.943, 7.601], [7.533, 4.815, 8.016], [9.202, 9.677, 7.125], [2.162, 2.121, 9.074], [0.591, 1.123, 4.249], [9.824, 2.013, 1.416], [3.086, 10.469, 5.09], [5.094, 3.051, 2.399], [10.041, 9.415, 9.646], [7.441, 3.782, 1.188], [7.744, 2.291, 3.275], [6.577, 10.653, 8.455], [5.127, 1.201, 5.986], [7.306, 8.836, 0.131], [6.9, 10.157, 5.389], [10.047, 3.386, 3.942], [1.893, 9.921, 8.761], [2.506, 8.519, 0.264]], "Ti": [[7.213, 6.626, 4.148], [9.211, 7.642, 10.265], [6.661, 6.442, 8.388], [2.842, 9.164, 1.952], [6.463, 10.362, 10.239], [9.683, 1.677, 3.531], [4.176, 6.716, 2.998], [2.908, 9.511, 7.072], [2.812, 3.694, 3.053], [10.459, 5.089, 3.559], [7.968, 2.293, 0.195], [0.289, 3.38, 0.687], [5.048, 9.845, 4.651], [1.066, 2.914, 7.737], [6.722, 7.373, 1.097], [7.755, 8.935, 6.415], [4.696, 7.304, 6.223], [3.387, 1.721, 5.34], [5.022, 4.457, 5.998], [1.198, 10.233, 4.451]]}}, "structure_relaxed_by_dft": {"cubic_cell_side_angstrom": 10.718, "positions_angstrom": {"Nb": [[9.406, 8.569, 3.135], [6.743, 3.964, 2.895], [3.986, 7.751, 10.038], [5.477, 1.526, 8.001], [4.701, 1.119, 2.155], [1.307, 5.814, 9.068], [8.471, 3.247, 8.121], [10.058, 10.63, 0.714], [1.733, 6.061, 5.891], [0.005, 10.281, 8.073], [2.887, 0.569, 9.747], [7.08, 1.549, 5.036]], "O": [[9.232, 3.197, 9.926], [4.739, 7.593, 1.409], [7.501, 8.06, 2.735], [10.466, 1.365, 8.142], [7.371, 2.072, 6.973], [5.296, 7.951, 4.362], [4.697, 9.247, 6.361], [10.051, 3.665, 7.269], [8.878, 1.102, 5.108], [1.343, 9.932, 2.568], [6.072, 5.849, 2.722], [10.485, 9.108, 4.569], [1.13, 9.985, 6.486], [6.254, 5.884, 5.473], [6.452, 7.817, 7.129], [10.525, 4.707, 1.672], [5.853, 0.7, 3.691], [8.25, 5.181, 3.715], [4.946, 5.863, 7.469], [4.333, 9.933, 2.818], [2.917, 6.101, 9.926], [1.875, 3.107, 1.621], [1.879, 4.647, 7.261], [3.762, 0.368, 7.838], [2.707, 7.739, 3.099], [4.775, 9.588, 10.184], [0.834, 4.039, 9.602], [3.721, 8.096, 8.239], [1.928, 2.088, 6.437], [2.708, 7.809, 5.961], [4.94, 3.262, 7.421], [1.6, 4.747, 4.041], [8.146, 6.494, 0.57], [3.744, 3.487, 4.99], [9.835, 8.72, 1.181], [5.782, 6.83, 9.952], [10.151, 6.941, 2.956], [0.921, 0.528, 10.713], [6.33, 3.432, 4.902], [9.378, 10.591, 2.612], [8.336, 7.857, 5.065], [6.966, 2.39, 9.389], [6.207, 0.982, 0.974], [3.56, 5.187, 2.362], [3.329, 0.47, 0.97], [8.302, 7.343, 8.701], [3.794, 5.889, 5.144], [3.202, 1.72, 3.471], [4.678, 1.486, 9.718], [10.716, 6.66, 10.076], [0.024, 6.091, 5.283], [8.445, 0.489, 10.579], [1.065, 6.935, 7.58], [7.523, 4.806, 8.018], [9.238, 9.678, 7.114], [2.204, 2.103, 9.088], [0.61, 1.121, 4.22], [9.853, 1.994, 1.43], [3.09, 10.454, 5.087], [5.057, 3.063, 2.419], [10.002, 9.419, 9.641], [7.418, 3.766, 1.212], [7.753, 2.28, 3.278], [6.588, 10.631, 8.428], [5.135, 1.173, 5.953], [7.265, 8.87, 0.145], [6.916, 10.152, 5.409], [10.057, 3.396, 3.959], [1.888, 9.875, 8.753], [2.516, 8.538, 0.251]], "Ti": [[7.227, 6.629, 4.167], [9.199, 7.66, 10.261], [6.693, 6.451, 8.377], [2.814, 9.177, 1.94], [6.419, 10.395, 10.225], [9.688, 1.695, 3.519], [4.18, 6.713, 3.026], [2.905, 9.504, 7.06], [2.842, 3.696, 3.08], [10.444, 5.112, 3.583], [7.947, 2.296, 0.192], [0.319, 3.377, 0.701], [5.048, 9.848, 4.648], [1.062, 2.903, 7.775], [6.71, 7.401, 1.112], [7.77, 8.935, 6.437], [4.681, 7.306, 6.232], [3.378, 1.707, 5.371], [5.021, 4.468, 6.001], [1.195, 10.224, 4.459]]}}, "run_times": ["melt and quench on the learned potential PET-MAD-S 1.6 (with VASP's single points, to correct its pressure), 6 runs (98 to 102 atoms): 5,033 to 8,087 s each on 4 vCPUs (AMD EPYC).", "r²SCAN+rVV10 relaxation in VASP, 6 runs (98 to 102 atoms): 756 to 7,701 s each on 16 vCPUs (AMD EPYC).", "r²SCAN response to a field in VASP, 4 runs (98 to 102 atoms): 1,567 to 8,164 s each on 16 vCPUs (AMD EPYC, Intel Xeon).", "r²SCAN+rVV10 force constants in VASP, 4 runs (98 to 102 atoms): 1,047 to 1,308 s each on 16 vCPUs (AMD EPYC).", "r²SCAN+rVV10 elastic constants in VASP, 6 runs (98 to 102 atoms): 1,153 to 2,201 s each on 16 vCPUs (AMD EPYC, Intel Xeon).", "HSE06 levels in VASP, 4 runs (98 to 102 atoms): 237 to 307 s each on 16 vCPUs (AMD EPYC, Intel Xeon).", "r²SCAN optical spectrum in VASP, 4 runs (98 to 102 atoms): 541 to 1,094 s each on 16 vCPUs (AMD EPYC, Intel Xeon)."]}